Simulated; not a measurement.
{"formula": "RbNa2PbF8", "space_group": "P2/m", "property": "effective masses", "method": {"name": "r²SCAN without spin–orbit coupling or phonons, as the bare bands' conductivity masses, averaged over each edge's carriers at 300 K", "program": "The DFT code and BoltzTraP2 26.3.1"}, "notes": ["A carrier's mass is the harmonic mean over directions.", "The distance to the next band is the least at one k-point, among the states within 0.1 eV of the edge.", "The moments are held in their order, which a real crystal may have lost at 300 K. Another order, even of nearly the same energy, can halve or double a heavy mass.", "Values are capped at 50 mₑ. A heavier mass is only rough, and the interpolation's noise can make it far too light.", "The remaining notes are on the crystal's structure and ground state.", "Where the moments lie on non-metals, the gap in r²SCAN can be far narrower than a hybrid functional's.", "r²SCAN can choose the wrong magnetic order, or give one to a crystal that really has none."], "caution": "Some of these results are doubtful; see the notes after them.", "values": {"electron_mass_mₑ": 37, "electron_masses_by_direction_mₑ": {"at 3° from the normal to the bc plane": 16, "at 3° from c": 50, "along b": "over 50"}, "electron_density_of_states_mass_mₑ": 14, "effective_density_of_conduction_states_at_300_K_per_cm3": 1.4e+21, "distance_to_the_next_conduction_band_of_its_spin_eV": 1.65, "hole_mass_mₑ": "over 50", "hole_masses_by_direction_mₑ": {"at 12° from [101]": "over 50", "at 13° from [10−1]": "over 50", "along b": "over 50"}, "hole_density_of_states_mass_mₑ": 21, "effective_density_of_valence_states_at_300_K_per_cm3": 2.4e+21, "distance_to_the_next_valence_band_of_its_spin_eV": 0.14}, "structure": {"cell": {"a": 5.051, "b": 7.876, "c": 5.069, "beta": 90.63}, "sites": [["Rb", "1a", 0, 0, 0], ["Na", "2l", 0.5, 0.2764, 0.5], ["Pb", "1b", 0, 0.5, 0], ["F", "2m", 0.4682, 0, 0.3099], ["F", "2n", 0.3261, 0.5, 0.2546], ["F", "4o", 0.1595, 0.3058, 0.7756]], "relaxed_in": "r²SCAN", "starting_structure": "a calculated one from the Alexandria database"}, "ground_state": {"method": "r²SCAN", "program": "dft", "energy_above_hull_meV_per_atom": 24, "magnetic_order": "antiferromagnetic"}, "notes_on_the_results": {"notes": ["Electrons: 16.4 mₑ at 3° from the normal to the bc plane, 49.8 at 3° from c and 87000 along b, with a harmonic mean of 37.0. Their density-of-states mass, with all bands and valleys, is 14.4 mₑ. At the edge's own wavevector, the next band of its spin lies 1.98 eV higher. Among the states within 0.1 eV of the edge, that vertical distance falls to about 1.65 eV.", "Holes: 54 mₑ at 12° from [101], 160 at 13° from [10−1] and 380 along b, with a harmonic mean of 110. Their density-of-states mass, with all bands and valleys, is 20.9 mₑ. At the edge's own wavevector, the next band of its spin lies 0.16 eV lower. Among the states within 0.1 eV of the edge, that vertical distance falls to about 0.14 eV.", "The gap of these bands, 2.54 eV, is well under HSE06's, 4.51, so their edges may be other states than the real ones, or have other shapes.", "The magnetic cell is twice as large as the crystal's primitive cell. That folds the bands, so the next band can be the same one, brought from another wavevector.", "The remaining notes are on the crystal's structure and ground state.", "The crystal's relaxation began in space group P-1 with 12 atoms in the primitive cell, and ended within 0.03 Å of the higher symmetry of space group P2/m."], "on_the_method": {"known_error": "We have no test on magnets or on bands as narrow as its electrons' and holes', whose masses depend strongly on the functional, and whose real carriers often hop as small polarons."}}, "run_times": {"this_property": ["r²SCAN single point with band energies, 4 runs (24 atoms, 96 k-points, spin-polarised): from 40 s (bands at 40 k-points) to 2.3 min (bands at 320 k-points) on 16 vCPUs (Intel Xeon), summing to 5.2 min.", "BoltzTraP2, band interpolation and Boltzmann transport (24 atoms, 22 bands, 68 irreducible k-points): 6 s on 4 vCPUs (Intel Xeon).", "Together these used 83 vCPU-minutes."]}}